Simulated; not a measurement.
{"formula": "Fe4Pt5Au", "space_group": "P4/mmm", "property": "Mössbauer parameters", "of": {"nucleus": "197Au"}, "method": {"name": "r²SCAN", "program": "dft", "known_error": "Those of linear gold(I) were 11 to 38% too small, and those of square-planar gold(III) up to 1.9 mm/s off, most of all where the measured one is near zero. These runs use the DFT code's usual PAW data, as the ground state did."}, "notes": ["The hyperfine field rests on the calculated magnetic order, leaves out its orbital and dipolar parts, which can be as large, and isn't given as a value. It has hardly been tested at this nucleus, and may be several times off.", "Spin–orbit coupling is left out, which can move the gradients at and beside Pt and Au. In our tests it moved some heavy elements' by next to nothing, and Bi's in Bi₂Se₃ by over half.", "The gradients are those of the magnetic state, whose order, uneven filling of the orbitals or slight distortion can give a site a gradient or an asymmetry that the structure's symmetry forbids.", "The remaining notes are on the crystal's structure and ground state.", "r²SCAN puts the magnetic metals Cr, Fe and Co too low in energy beside many of their compounds, so one that has been made can seem unstable, most of all where that element is among its competing phases.", "r²SCAN can give a metal moments that are too large, or that the real one lacks, and can choose the wrong order."], "caution": "The crystal's structure or ground state is in some doubt; see the notes after the results.", "structure": {"cell": {"a": 2.754, "c": 19.035}, "sites": [["Fe", "2g", 0, 0, 0.097], ["Fe", "2g", 0, 0, 0.2915], ["Pt", "1c", 0.5, 0.5, 0], ["Pt", "2h", 0.5, 0.5, 0.194], ["Pt", "2h", 0.5, 0.5, 0.3849], ["Au", "1b", 0, 0, 0.5]], "relaxed_in": "r²SCAN", "starting_structure": "a calculated one from the Alexandria database"}, "values": {"sites": {"Au": {"isomer_shift_mm_per_s": null, "quadrupole_splitting_mm_per_s": 0.24, "Vzz_1e21_V_per_m2": 2.24, "asymmetry": 0, "Vzz_axis": "along c", "contact_hyperfine_field_T": null}}}, "ground_state": {"method": "r²SCAN", "program": "dft", "energy_above_hull_meV_per_atom": 19, "magnetic_order": "ferromagnetic", "kind_of_order_is_decided_in_this_method": false}, "notes_on_the_results": {"notes": ["The parameters are for atoms at rest. Velocities are for the γ ray of 77.3 keV. The splitting has the sign of eQVzz, for the ground level's tabulated quadrupole moment Q of +547 mb (Stone, IAEA, INDC(NDS)-0833, 2021).", "At Au the isomer shift comes out as −0.13 mm/s.", "At Au the calculation gives a contact hyperfine field of −74.7 T, counted as positive along the crystal's net spin moment.", "By Löwdin's projections in the DFT code, Au's d orbitals hold 9.71 electrons, and dxy + dx²−y² − (dxz + dyz)/2 − dz² is 0.00, with z along the axis of Vzz. These counts move charge from anions to cations, so they compare only between sites with like neighbours, and to about 0.03 electron. A positive imbalance makes Vzz more positive, but uneven p orbitals, which aren't counted, often outweigh it.", "The isomer shift is against a source in Pt, from the density at the nucleus by a straight line that is fitted to the measured shifts of 12 sites. It misses those by nearly a fifth of their range, so the shift isn't given as a value.", "The remaining notes are on the crystal's structure and ground state.", "The magnetic order is undecided, since the lowest states are too close to rank with confidence."]}, "run_times": {"this_property": ["r²SCAN single point with electric field gradients (10 atoms, 2,646 k-points, spin-polarised): 2.5 min on 16 vCPUs (Intel Xeon).", "r²SCAN single point with electric field gradients on a coarser k-mesh as a check (10 atoms, 1,296 k-points, spin-polarised): 2.6 min on 4 vCPUs (Intel Xeon).", "r²SCAN single point (10 atoms, 648 k-points, spin-polarised): 37 s on 16 vCPUs (AMD EPYC).", "Together these used 61 vCPU-minutes."]}}